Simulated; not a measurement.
{"formula": "Y2Rh2Au", "space_group": "P4/mbm", "property": "Mössbauer parameters", "of": {"nucleus": "197Au"}, "method": {"name": "r²SCAN", "program": "dft", "known_error": "Those of linear gold(I) were 11 to 38% too small, and those of square-planar gold(III) up to 1.9 mm/s off, most of all where the measured one is near zero."}, "notes": ["Spin–orbit coupling is left out, which can move the gradients at and beside Au. In our tests it moved some heavy elements' by next to nothing, and Bi's in Bi₂Se₃ by over half.", "The line was fitted to shifts from −1.47 to +2.45 mm/s, so one outside that range may be further off."], "values": {"sites": {"Au": {"isomer_shift_mm_per_s": null, "quadrupole_splitting_mm_per_s": 3.74, "Vzz_1e21_V_per_m2": 35.2, "asymmetry": 0, "Vzz_axis": "along c"}}}, "structure": {"cell": {"a": 7.275, "c": 3.792}, "sites": [["Y", "4g", 0.1726, 0.6726, 0], ["Rh", "4h", 0.3673, 0.8673, 0.5], ["Au", "2b", 0, 0, 0.5]], "relaxed_in": "r²SCAN", "starting_structure": "a calculated one from the Alexandria database"}, "ground_state": {"method": "r²SCAN", "program": "dft", "energy_above_hull_meV_per_atom": 30, "magnetic_order": "none"}, "notes_on_the_results": {"notes": ["The parameters are for atoms at rest. Velocities are for the γ ray of 77.3 keV. The splitting has the sign of eQVzz, for the ground level's tabulated quadrupole moment Q of +547 mb (Stone, IAEA, INDC(NDS)-0833, 2021).", "At Au the isomer shift comes out as +4.09 mm/s.", "By Löwdin's projections in the DFT code, Au's d orbitals hold 9.64 electrons, and dxy + dx²−y² − (dxz + dyz)/2 − dz² is −0.05, with z along the axis of Vzz. These counts move charge from anions to cations, so they compare only between sites with like neighbours, and to about 0.03 electron. A positive imbalance makes Vzz more positive, but uneven p orbitals, which aren't counted, often outweigh it.", "The isomer shift is against a source in Pt, from the density at the nucleus by a straight line that is fitted to the measured shifts of 12 sites. It misses those by nearly a fifth of their range, so the shift isn't given as a value."]}, "run_times": {"this_property": ["r²SCAN single point with electric field gradients (10 atoms, 1,920 k-points): 3.4 min on 4 vCPUs (Intel Xeon).", "r²SCAN single point with electric field gradients on a coarser k-mesh as a check (10 atoms, 980 k-points): 37 s on 4 vCPUs (Intel Xeon).", "r²SCAN single point (10 atoms, 448 k-points): 27 s on 4 vCPUs (AMD EPYC).", "Together these used 18 vCPU-minutes."]}}